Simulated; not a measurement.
{"formula": "CoSbP", "space_group": "P2_1/c", "property": "band gap", "method": {"name": "HSE06, without phonons or spin–orbit coupling, but for the values that name the coupling", "program": "dft", "known_error": "In our tests on eight compounds of Cr, Fe, Co or Ni without moments, HSE06's gap was always wider than the measured one, by 0.5 to 2.3 eV, about as much as it lay above plain r²SCAN's."}, "notes": ["If this gap lies between the filled and the empty d levels of Co, HSE06 may overstate it, since in pyrite it sets such levels over 1 eV farther apart than GW does (Zhang and Jiang, 2021, Front. Chem. 9, 747972).", "HSE06's band edges were sought on its k-mesh, at points where the ground state's bands lie at or near their edges, and where its own levels pointed to a narrower gap. So a place that symmetry doesn't fix is usually taken from those bands, and is only rough.", "The change that spin–orbit coupling makes to the gap is from HSE06 made self-consistent with it.", "Coordinates of k are in the reciprocal axes of the conventional cell.", "The remaining notes are on the crystal's structure and ground state.", "r²SCAN puts the magnetic metals Cr, Fe and Co too low in energy beside many of their compounds, so one that has been made can seem unstable, most of all where that element is among its competing phases."], "structure": {"cell": {"a": 6.02, "b": 5.94, "c": 6.021, "beta": 114.91}, "sites": [["Co", "4e", 0.2014, 0.0183, 0.2026], ["Sb", "4e", 0.3442, 0.6271, 0.1401], ["P", "4e", 0.1443, 0.1419, 0.8342]], "relaxed_in": "r²SCAN", "starting_structure": "a calculated one from the Alexandria database"}, "values": {"band_gap_eV": 0.27, "gap_type": "indirect", "valence_top_at": "near k = (0.41, 0, −0.35)", "conduction_bottom_at": "zone-boundary point k = (0.5, 0, 0)", "least_direct_gap_eV": 0.91, "least_direct_gap_at": "near k = (0.42, 0, 0.12)", "band_gap_with_spin_orbit_eV": 0.28, "least_direct_gap_with_spin_orbit_eV": 0.92}, "ground_state": {"method": "r²SCAN", "program": "dft", "energy_above_hull_meV_per_atom": 34, "band_gap_eV": 0.19, "band_gap_with_spin_orbit_eV": 0.2, "magnetic_order": "none"}, "run_times": {"this_property": ["HSE06 single point with band energies, 6 runs (12 atoms): from 16 s (3×3×3 k-mesh, bands at 3 k-points) to 61 s (90 k-points, bands at 12 k-points) on 16 vCPUs (AMD EPYC), summing to 4.5 min.", "HSE06+SOC single point with band energies (12 atoms, 3×3×3 k-mesh, bands at 3 k-points): 2.3 min on 16 vCPUs (AMD EPYC).", "Together these used 1.8 vCPU-hours."]}}